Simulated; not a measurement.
{"formula": "C10H19Br2N3", "space_group": "P2_1", "property": "band gap", "method": {"name": "HSE06, without phonons or spin–orbit coupling, but for the values that name the coupling", "program": "dft", "known_error": "In our tests on crystals of molecules or rare-gas atoms, HSE06's gap was 2 to 4.6 eV narrower than our G₀W₀'s and 3.8 narrower than one measured band gap, though 0.3 above one edge of absorption."}, "notes": ["Coordinates of k are in the reciprocal axes of the conventional cell."], "structure": {"cell": {"a": 5.82, "b": 12.429, "c": 9.55, "beta": 99.17}, "sites": [["C", "2a", 0.0091, 0, 0.0607], ["C", "2a", 0.0467, 0.1324, 0.2479], ["C", "2a", 0.0821, 0.5838, 0.8733], ["C", "2a", 0.2343, 0.9626, 0.1132], ["C", "2a", 0.2504, 0.6576, 0.2977], ["C", "2a", 0.3561, 0.0115, 0.2294], ["C", "2a", 0.3545, 0.1034, 0.5628], ["C", "2a", 0.4015, 0.1367, 0.826], ["C", "2a", 0.4093, 0.1432, 0.4208], ["C", "2a", 0.4854, 0.1672, 0.6879], ["H", "2a", 0.0527, 0.2607, 0.3873], ["H", "2a", 0.0931, 0.4621, 0.0311], ["H", "2a", 0.1929, 0.7469, 0.7373], ["H", "2a", 0.1693, 0.7054, 0.2071], ["H", "2a", 0.1676, 0.1099, 0.5645], ["H", "2a", 0.1831, 0.6877, 0.3907], ["H", "2a", 0.1925, 0.5742, 0.279], ["H", "2a", 0.254, 0.6158, 0.911], ["H", "2a", 0.212, 0.1393, 0.8149], ["H", "2a", 0.2694, 0.9429, 0.5205], ["H", "2a", 0.3151, 0.8988, 0.061], ["H", "2a", 0.3885, 0.2304, 0.4136], ["H", "2a", 0.4103, 0.6258, 0.5888], ["H", "2a", 0.4589, 0.0561, 0.862], ["H", "2a", 0.4282, 0.9561, 0.6799], ["H", "2a", 0.4357, 0.2511, 0.6644], ["H", "2a", 0.4689, 0.1936, 0.9096], ["H", "2a", 0.4387, 0.4653, 0.4606], ["H", "2a", 0.5318, 0.9883, 0.2748], ["N", "2a", 0.0444, 0.7118, 0.6845], ["N", "2a", 0.2645, 0.0942, 0.2969], ["N", "2a", 0.4081, 0.9855, 0.5762], ["Br", "2a", 0.1162, 0.4076, 0.5503], ["Br", "2a", 0.4636, 0.3276, 0.1531]], "relaxed_in": "r²SCAN+rVV10", "starting_structure": "a measured one from the Crystallography Open Database"}, "values": {"band_gap_eV": 4.16, "gap_type": "direct", "valence_top_at": "zone-boundary point k = (0.5, 0, 0)", "conduction_bottom_at": "zone-boundary point k = (0.5, 0, 0)", "least_direct_gap_eV": 4.16, "band_gap_with_spin_orbit_eV": 4.06}, "ground_state": {"method": "r²SCAN+rVV10", "program": "dft", "energy_above_hull_meV_per_atom": 118, "band_gap_eV": 3.32, "magnetic_order": "none"}, "notes_on_the_results": {"notes": ["The valence bands are as high at a point near k = (0.33, 0.06, 0.25), to within 0.01 eV.", "The gap with spin–orbit coupling is HSE06's, less the 0.10 eV that the coupling takes from the gap in r²SCAN on this structure."]}, "run_times": {"this_property": ["HSE06 single point with band energies (68 atoms, 8 k-points, bands at 6 k-points): 42 s on 32 vCPUs (Intel Xeon).", "r²SCAN single point, 2 runs (68 atoms): 7 s (20 k-points) and 37 s (60 k-points) on 16 vCPUs.", "r²SCAN single point with band energies, 3 runs (68 atoms, 20 k-points): from 16 s (bands at 36 k-points) to 28 s (bands at 65 k-points) on 16 vCPUs (AMD EPYC), summing to 60 s.", "r²SCAN+SOC single point with band energies (68 atoms, 20 k-points, with a search for the band edges over many further k-points): 3.3 min on 16 vCPUs (Intel Xeon).", "Together these used 1.7 vCPU-hours.", "Of these, the runs added for a study of the band edges with spin–orbit coupling (methods run: r²SCAN, r²SCAN+SOC) used 81 vCPU-minutes.", "A calculation may also rest on runs that weren't added for it."]}}